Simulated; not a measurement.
{"material": "amorphous Ta₅₆W₂₅Ge₁₉ oxide", "nominal_atomic_percent": {"Ge": 5.38, "O": 71.67, "Ta": 15.86, "W": 7.08}, "how_its_cells_were_made": "The learned potential PET-MAD-S 1.6 cooled 6 melts of about 100 atoms (starting temperature 3900 to 4300 K) at 85 to 95 K/ps, with its pressure corrected to DFT's, to 45% of their starting temperature, and then to 300 K in a few ps. VASP, in r²SCAN+rVV10 without spin, then relaxed each glass's atoms and volume at 0 K. Springs kept the hot anions from pairing. So fast a quench leaves more disorder than a real glass has, and the composition may really crystallise or unmix.", "cell": "Number 5 of 6. One cell's values scatter about the glass's.", "atoms_in_the_cell": {"Ge": 5, "O": 71, "Ta": 16, "W": 7}, "structure": {"method": "A learned potential's quench, last relaxed in r²SCAN+rVV10 by our DFT code.", "cubic_cell_side_angstrom": 11.558, "positions_angstrom": {"Ge": [[3.0, 0.59, 11.28], [1.91, 6.99, 5.71], [5.49, 6.88, 0.33], [2.94, 3.87, 5.43], [10.59, 7.74, 10.77]], "O": [[1.4, 11.5, 10.79], [0.71, 7.08, 4.35], [10.6, 1.89, 3.95], [2.09, 4.51, 3.76], [6.31, 7.87, 6.59], [9.88, 10.84, 10.23], [2.8, 6.56, 1.94], [8.07, 9.96, 1.85], [9.03, 7.08, 6.96], [4.94, 8.86, 4.53], [3.21, 0.06, 1.37], [10.5, 1.01, 0.49], [7.6, 8.29, 4.36], [0.32, 3.42, 1.89], [6.79, 2.68, 7.08], [10.94, 6.09, 11.01], [9.95, 0.5, 6.05], [6.49, 3.8, 3.18], [4.17, 11.49, 10.17], [7.89, 0.65, 11.55], [10.97, 8.0, 9.1], [3.48, 9.07, 11.14], [1.6, 2.77, 5.51], [4.16, 5.97, 11.2], [4.41, 3.63, 6.62], [5.88, 10.95, 3.11], [8.98, 9.46, 7.92], [6.54, 5.58, 0.88], [9.81, 10.82, 3.84], [10.17, 8.86, 5.35], [11.3, 9.01, 0.13], [5.44, 3.52, 11.04], [8.15, 0.96, 2.72], [0.03, 9.87, 7.14], [1.01, 10.93, 4.54], [0.63, 10.88, 1.85], [4.33, 3.94, 4.29], [3.23, 4.39, 9.21], [8.83, 8.2, 10.65], [4.31, 6.91, 7.81], [6.99, 10.37, 9.65], [3.69, 11.44, 4.25], [9.01, 6.12, 4.44], [10.93, 5.7, 1.89], [6.64, 5.24, 5.72], [2.92, 2.31, 11.15], [7.97, 2.7, 4.91], [1.72, 4.71, 0.02], [4.65, 9.35, 8.62], [5.11, 10.57, 6.41], [8.71, 4.53, 7.67], [5.1, 8.07, 1.67], [7.36, 11.5, 5.11], [4.13, 4.06, 1.56], [5.91, 1.75, 1.43], [11.12, 4.54, 4.28], [8.32, 2.54, 9.61], [0.51, 7.03, 6.84], [1.8, 1.62, 3.09], [10.04, 7.98, 2.7], [2.64, 5.39, 6.41], [6.04, 4.8, 8.64], [10.6, 3.46, 11.08], [5.41, 1.66, 5.05], [2.82, 9.29, 2.89], [2.82, 8.41, 6.33], [5.96, 8.07, 10.7], [5.75, 10.49, 0.4], [5.1, 6.15, 3.19], [8.17, 3.26, 0.87], [3.22, 6.83, 4.39]], "Ta": [[0.54, 2.95, 3.82], [10.73, 6.29, 3.66], [4.27, 5.1, 7.87], [10.67, 8.18, 7.25], [6.81, 0.03, 1.53], [8.88, 9.23, 3.33], [6.33, 3.64, 1.29], [8.84, 1.11, 4.44], [6.19, 3.49, 5.05], [4.64, 8.69, 6.87], [7.72, 6.87, 5.67], [11.47, 10.94, 0.19], [2.22, 11.38, 3.01], [9.07, 2.05, 11.33], [3.65, 4.09, 11.07], [11.01, 10.63, 5.5]], "W": [[7.46, 3.63, 8.37], [5.48, 11.44, 4.85], [4.07, 8.08, 3.21], [4.9, 9.71, 10.47], [0.02, 4.59, 0.52], [3.57, 5.26, 2.86], [8.61, 9.73, 9.62]]}}, "density": {"method": "The volume that VASP's r²SCAN+rVV10 gave after the learned potential's quench.", "known_error": "It was 4% from the measured density (root mean square) in 45 oxide glasses and dense films.", "g_per_cm3": 6.11}, "thermal_conductivity": {"method": "Calculated by the harmonic theory of Allen and Feldman, in r²SCAN+rVV10 without spin, by our plane-wave PAW DFT code. That relaxed the cell's atoms again at its volume, to 0.003 eV/Å, and found its force constants by perturbation theory, at 500 eV and Γ. They were interpolated to 4×4×4 wavevectors, with the long-ranged forces of the Born charges. A mode's diffusivity sums its couplings to the others by the heat flux, and we gave that sum's delta function a Gaussian's standard deviation of 1.1 meV, which is four spacings of the lower half of the modes. The modes have Bose–Einstein statistics, and the structure is frozen at every temperature. Anharmonicity, the long free paths of sound waves, any electrons' heat and a film's interfaces are left out.", "known_error": "It usually reads low, and it failed its check on films. For about 55 bulk oxide glasses at room temperature, it gave a median 0.8 of the measured value, and 0.65 to 1.1 for eight in ten. About a quarter of those were measured as diffusivities, which we multiplied by our own heat capacities. For 19 oxide and nitride films the median was 0.8 too, but that range was 0.5 to 1.6, and it predicted the changes between one laboratory's films no better than assuming none. In–Zn and In–Ga–Zn oxides read 0.45 to 0.75, and no oxide of Hf or Zr could be checked. Other temperatures are nearly unchecked, and the cold values can be much lower still, as Si₃N₄'s was at 100 K.", "at_300_k_w_per_m_k": 0.542, "along_x_y_and_z_at_300_k_w_per_m_k": [0.543, 0.608, 0.475], "by_temperature_w_per_m_k": {"100 K": 0.304, "150 K": 0.397, "200 K": 0.461, "250 K": 0.507, "300 K": 0.542, "400 K": 0.589, "500 K": 0.617, "600 K": 0.634}}, "dielectric_response": {"method": "Perturbation theory in r²SCAN+rVV10 by our DFT code, on a shifted 2×2×2 mesh, with the ions' part from the harmonic modes at Γ. One soft mode can dominate that part in a cell.", "known_error": "These weren't themselves checked against measurements. In 356 oxide cells both constants were a median 2% above those of a method in VASP, whose static constant erred by about 25% against measured oxides. That one was 1.6 to 1.8 times too high for five of nine films with much La or Zr, and only 0.4 to 0.6 of the four highest measured constants, those of Nb₂O₅, SrTa₂O₆, LaLuO₃ and a bismuth borate.", "electronic_dielectric_constant": 3.7, "static_dielectric_constant": 14.9, "mean_born_charges_e": {"Ge": 3.99, "O": -2.25, "Ta": 6.31, "W": 5.52}}, "run_times": ["r²SCAN+rVV10 relaxation, perturbation theory with a field and Allen–Feldman sums in our DFT code (99 atoms): 684 s on 16 vCPUs (AMD EPYC)."]}